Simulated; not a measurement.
{"formula": "Ba2Cu2CoO2S2", "space_group": "I4/mmm", "property": "band gap and magnetic moments under pressure", "method": {"name": "r²SCAN, from cells of slightly less and more volume with the shape and atoms relaxed, at 0 K", "program": "dft", "known_error": "In our tests of r²SCAN on nine mostly stiff crystals without moments, the gap's dE/d ln V was on average 1.0 eV from the measured one and its dE/dP 7 meV per GPa, though a soft crystal's error per GPa can be many times that, and those tests say nothing of a magnet's slopes."}, "notes": ["The remaining notes are on the crystal's structure and ground state.", "r²SCAN can choose the wrong magnetic order, or give one to a crystal that really has none.", "r²SCAN puts the magnetic metals Cr, Fe and Co too low in energy beside many of their compounds, so this crystal's energy above the hull may be too high."], "caution": "The crystal's structure or ground state is in some doubt; see the notes after the results.", "structure": {"cell": {"a": 4.006, "c": 19.366}, "sites": [["Ba", "4e", 0, 0, 0.4036], ["Cu", "4d", 0, 0.5, 0.25], ["Co", "2a", 0, 0, 0], ["O", "4c", 0, 0.5, 0], ["S", "4e", 0, 0, 0.1812]], "relaxed_in": "r²SCAN", "starting_structure": "a calculated one from the Materials Project"}, "values": {"gap_slope_with_pressure_meV_per_GPa": 43.9, "gap_slope_with_log_volume_eV": -3.65, "least_direct_gap_slope_with_log_volume_eV": -3.65, "log_moment_slope_with_log_volume": 0.11, "hydrostatic_bulk_modulus_GPa": 83.3}, "ground_state": {"method": "r²SCAN", "program": "dft", "energy_above_hull_meV_per_atom": 90, "band_gap_eV": 0.93, "magnetic_order": "antiferromagnetic"}, "notes_on_the_results": {"notes": ["With 2% less and more volume (steps of 0.02 in ln V), and the shape and atoms relaxed, in the same magnetic order, the pressure changes by +1.74 and −1.59 GPa, which is a bulk modulus of 83.3 GPa. Each 1% of volume changes a by 0.25% and c by 0.51%.", "The r²SCAN gap changes by +71 meV when squeezed and by −75 meV when stretched, so dE/d ln V is −3.65 eV and dE/dP is 43.9 meV per GPa.", "The gap stays direct, so the least direct gap has nearly the same slope.", "The integral of the spin density's size, which is 0.30 μB per atom, changes by −0.23% when squeezed and by +0.22% when stretched, so d ln m/d ln V is 0.11.", "The remaining notes are on the crystal's structure and ground state.", "In its magnetic order, a distortion strains the crystal by up to 0.9%, which is averaged out in the structure that is given.", "Without a U, the gap in r²SCAN of a compound with moments on an open d shell can be several times too narrow."]}, "run_times": {"this_property": ["r²SCAN relaxation in a fixed cell, 6 runs (18 atoms, 128 k-points, spin-polarised): from 23 s (1 step) to 42 s (3 steps) on 16 vCPUs (AMD EPYC), summing to 3.5 min.", "r²SCAN single point with band energies, 3 runs (18 atoms, 128 k-points, spin-polarised): from 22 s (bands at 28 k-points) to 34 s (bands at 52 k-points) on 16 vCPUs (AMD EPYC), summing to 79 s.", "Together these used 77 vCPU-minutes."]}}